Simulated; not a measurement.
{"series": "A molecule breaks one of its bonds on a bare surface (the surface: bare InAs(110))", "what_changes": "the etchant", "about": "These values are gathered from the members' own records, and the series may have further members that aren't given here. A pair of members is compared in the methods that have both. The methods disagree on it if two put it in opposite orders, each by more than any stated margin, and it's otherwise too close to tell if one is within that margin. Signs are counted likewise. A percentage is null where the mean size is within the margin. Agreement between methods doesn't show that they're right.", "quantities": [{"quantity": "the barrier from the lowest earlier minimum on the surface to the saddle, in eV"}, {"quantity": "the largest rise on the whole way from the reactants to the products, any desorption included, in eV"}, {"quantity": "the saddle's energy from the gas, in eV"}, {"quantity": "the adsorption energy, in eV", "methods_and_checks": ["Plane-wave PAW DFT on slabs in the DFT code, with no zero-point terms. A learned potential proposed the structures, r²SCAN+rVV10 converged them, and any other method is a single point on those. This sort of step hasn't been checked against measurements. Where 17 saddles from the same search were set against experiments, mostly for small molecules on silicon and metals, r²SCAN+rVV10's energy from the gas was off by 0.38 eV on average (70% of their mean size), and too low in 16. RPBE has no dispersion term, so can put a state that dispersion binds, as it does a large adsorbed molecule, far too high. The methods' agreement is therefore also counted without it."], "members": [{"member": "CF₃I", "r²SCAN+rVV10": -0.62, "HSE06-D3(BJ)": -0.71, "rev-vdW-DF2": -0.54, "RPBE": 0.02, "ωB97M-V": -0.55}, {"member": "COF₂", "note": "Its own record lists a doubt. Its path starts from an adduct with the surface, whose forming wasn't followed.", "r²SCAN+rVV10": -0.5, "HSE06-D3(BJ)": -0.44, "rev-vdW-DF2": -0.34, "RPBE": 0.06, "ωB97M-V": -0.51}], "agreement": {"margin": 0.03, "all methods but RPBE": {"on_each_member's_sign": {"agree": 2, "disagree": 0}, "on_each_pair's_order": {"agree": 1, "disagree": 0}}, "all methods": {"on_each_member's_sign": {"agree": 0, "disagree": 1, "too_close_to_tell": 1}, "on_each_pair's_order": {"agree": 1, "disagree": 0}}, "HSE06-D3(BJ) against r²SCAN+rVV10": {"on_each_member's_sign": {"agree": 2, "disagree": 0}, "on_each_pair's_order": {"agree": 1, "disagree": 0}, "mean_difference": -0.015, "mean_absolute_difference_as_percent_of_the_mean_size": 13.4, "mean_absolute_difference_in_changes_between_members_as_percent_of_their_mean_size": 125.0}, "rev-vdW-DF2 against r²SCAN+rVV10": {"on_each_member's_sign": {"agree": 2, "disagree": 0}, "on_each_pair's_order": {"agree": 1, "disagree": 0}, "mean_difference": 0.12, "mean_absolute_difference_as_percent_of_the_mean_size": 21.4, "mean_absolute_difference_in_changes_between_members_as_percent_of_their_mean_size": 66.7}, "ωB97M-V against r²SCAN+rVV10": {"on_each_member's_sign": {"agree": 2, "disagree": 0}, "on_each_pair's_order": {"agree": 1, "disagree": 0}, "mean_difference": 0.03, "mean_absolute_difference_as_percent_of_the_mean_size": 7.1, "mean_absolute_difference_in_changes_between_members_as_percent_of_their_mean_size": 66.7}, "RPBE against r²SCAN+rVV10": {"on_each_member's_sign": {"agree": 0, "disagree": 1, "too_close_to_tell": 1}, "on_each_pair's_order": {"agree": 1, "disagree": 0}, "mean_difference": 0.6, "mean_absolute_difference_as_percent_of_the_mean_size": 107.1, "mean_absolute_difference_in_changes_between_members_as_percent_of_their_mean_size": 66.7}}}, {"quantity": "the reaction energy, in eV", "methods_and_checks": ["Plane-wave PAW DFT on slabs in the DFT code, with no zero-point terms. A learned potential proposed the structures, r²SCAN+rVV10 converged them, and any other method is a single point on those. This sort of step hasn't been checked against measurements. Where 17 saddles from the same search were set against experiments, mostly for small molecules on silicon and metals, r²SCAN+rVV10's energy from the gas was off by 0.38 eV on average (70% of their mean size), and too low in 16. RPBE has no dispersion term, so can put a state that dispersion binds, as it does a large adsorbed molecule, far too high. The methods' agreement is therefore also counted without it. A member's note names its product. In a plain one just one of the gas's bonds has parted, no halogen has taken the site of one of the surface's anions, and no two of those have bonded. A product that has reacted further can lie far lower, and so doesn't compare with plain ones."], "members": [{"member": "CF₃I", "note": "Its path ends as CF₃ (on 1 In) + I (on 1 As). It's to the lowest product found, which is at another bond or site than the path. The path's own is -0.65 eV in r²SCAN+rVV10. The lowest product found with no other bond of the gas parted is CF₃ (on 1 As) + I (on 1 In).", "r²SCAN+rVV10": -1.95, "HSE06-D3(BJ)": -2.1, "rev-vdW-DF2": -1.73, "RPBE": -1.05, "ωB97M-V": -2.08}, {"member": "COF₂", "note": "Its own record lists a doubt. Its path starts from an adduct with the surface, whose forming wasn't followed. Its path ends as COF (on 1 As) + F (on 1 In).", "r²SCAN+rVV10": -1.0, "HSE06-D3(BJ)": -0.86, "rev-vdW-DF2": -0.93, "RPBE": -0.47, "ωB97M-V": -0.99}, {"member": "SF₄", "note": "Its own record lists a doubt. Its path ends as 2 F (each on 1 In) + SF₂ (on 1 As). It's to the lowest product found, which is at another bond or site than the path. The path's own is -1.43 eV in r²SCAN+rVV10. The lowest product found with no other bond of the gas parted is F (on 1 In) + SF₃ (on 1 As).", "r²SCAN+rVV10": -1.52, "HSE06-D3(BJ)": -1.46, "rev-vdW-DF2": -1.47, "RPBE": -0.88, "ωB97M-V": -1.49}], "agreement": {"margin": 0.03, "all methods but RPBE": {"on_each_member's_sign": {"agree": 3, "disagree": 0}, "on_each_pair's_order": {"agree": 3, "disagree": 0}}, "all methods": {"on_each_member's_sign": {"agree": 3, "disagree": 0}, "on_each_pair's_order": {"agree": 3, "disagree": 0}}, "HSE06-D3(BJ) against r²SCAN+rVV10": {"on_each_member's_sign": {"agree": 3, "disagree": 0}, "on_each_pair's_order": {"agree": 3, "disagree": 0}, "mean_difference": 0.0167, "mean_absolute_difference_as_percent_of_the_mean_size": 7.8, "mean_absolute_difference_in_changes_between_members_as_percent_of_their_mean_size": 30.5}, "rev-vdW-DF2 against r²SCAN+rVV10": {"on_each_member's_sign": {"agree": 3, "disagree": 0}, "on_each_pair's_order": {"agree": 3, "disagree": 0}, "mean_difference": 0.113, "mean_absolute_difference_as_percent_of_the_mean_size": 7.6, "mean_absolute_difference_in_changes_between_members_as_percent_of_their_mean_size": 17.9}, "ωB97M-V against r²SCAN+rVV10": {"on_each_member's_sign": {"agree": 3, "disagree": 0}, "on_each_pair's_order": {"agree": 3, "disagree": 0}, "mean_difference": -0.03, "mean_absolute_difference_as_percent_of_the_mean_size": 3.8, "mean_absolute_difference_in_changes_between_members_as_percent_of_their_mean_size": 16.8}, "RPBE against r²SCAN+rVV10": {"on_each_member's_sign": {"agree": 3, "disagree": 0}, "on_each_pair's_order": {"agree": 3, "disagree": 0}, "mean_difference": 0.69, "mean_absolute_difference_as_percent_of_the_mean_size": 46.3, "mean_absolute_difference_in_changes_between_members_as_percent_of_their_mean_size": 38.9}}}]}